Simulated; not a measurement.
{"formula": "LaAg3S3", "space_group": "R-3", "property": "Seebeck coefficient against doping and temperature", "of": {"carriers": "electrons"}, "method": {"name": "Boltzmann equation at a constant relaxation time, on HSE06's bands with spin–orbit coupling, as our own script fitted them to its levels and r²SCAN's", "program": "The DFT code and BoltzTraP2 26.3.1", "known_error": "In our only tests with gaps over 1 eV in r²SCAN, on three oxides and TiCoSb, whose gaps reach 2.2 eV, it fell short of all 14 measured coefficients, typically by a third."}, "notes": ["BoltzTraP2 interpolated the bands from 146 k-points that symmetry leaves distinct, and misses further points near the edges by about 3 meV.", "Each mass is that of one parabolic band with as many electrons and the same conductivity or Seebeck coefficient.", "The values without an axis are for grains of all orientations side by side.", "While one sign of carrier conducts, the coefficient depends on how the relaxation time changes with energy, and not on its length. The second set of values has scattering in proportion to the density of states, which in doped crystals missed measurements by more, nearly always falling short, and sometimes had the wrong sign.", "The highest power factor is sought among the dopings of 10¹⁷ to 10²¹ per cm³ that give the coefficient the carriers' own sign, and leave the Fermi level within 0.5 eV of the gap.", "Doping only moves the Fermi level in the static crystal's bands, which is crude at 10²¹ per cm³. Phonon drag and polarons are left out, and whether the crystal can be so doped or so heated isn't calculated.", "The remaining notes are on the crystal's structure and ground state.", "r²SCAN puts Cu's and Ag's filled d levels too high, so such a compound's gap is typically 0.6 to 1.1 eV too narrow, and can close."], "caution": "Some of these results are doubtful; see the notes after them.", "structure": {"cell": {"a": 7.349, "c": 20.6}, "sites": [["Ag", "18f", 0.0022, 0.3215, 0.1234], ["La", "6c", 0, 0, 0.3337], ["S", "18f", 0.0016, 0.348, 0.9212]], "relaxed_in": "r²SCAN", "starting_structure": "a calculated one from the Alexandria database"}, "values": {"net_doping_per_cm3": [1e+18, 1e+19, 1e+20, 1e+21], "seebeck_coefficient_microvolt_per_K": {"300 K": [-328, -148, -41, null], "600 K": [-419, -228, -80, null], "900 K": [-475, -281, -115, null]}, "seebeck_coefficient_with_scattering_by_density_of_states_microvolt_per_K": {"300 K": [-275, -106, -17, null], "600 K": [-364, -176, -37, null], "900 K": [-415, -222, -59, null]}, "seebeck_coefficient_by_axis_microvolt_per_K": {"a": {"300 K": [-326, -146, -39, null], "600 K": [-416, -225, -76, null], "900 K": [-471, -276, -109, null]}, "c": {"300 K": [-330, -150, -44, null], "600 K": [-424, -233, -85, null], "900 K": [-482, -288, -122, null]}}, "conductivity_over_relaxation_time_1e18_per_ohm_m_s": {"300 K": [0.099, 0.96, 8.0, null], "600 K": [0.092, 0.91, 7.7, null], "900 K": [0.086, 0.84, 7.3, null]}, "conductivity_over_relaxation_time_by_axis_1e18_per_ohm_m_s": {"a": {"300 K": [0.09, 0.87, 6.9, null], "600 K": [0.083, 0.81, 6.6, null], "900 K": [0.075, 0.74, 6.2, null]}, "c": {"300 K": [0.12, 1.2, 10, null], "600 K": [0.11, 1.1, 10, null], "900 K": [0.11, 1.1, 9.6, null]}}, "fermi_level_above_the_conduction_band_bottom_eV": {"300 K": [-0.03, 0.05, 0.25, null], "600 K": [-0.12, 0.01, 0.24, null], "900 K": [-0.24, -0.05, 0.22, null]}, "conductivity_mass_in_electron_masses": {"300 K": [0.28, 0.29, 0.35, null], "600 K": [0.3, 0.31, 0.36, null], "900 K": [0.33, 0.34, 0.39, null]}, "seebeck_mass_in_electron_masses": {"300 K": [0.27, 0.28, 0.3, null], "600 K": [0.28, 0.28, 0.3, null], "900 K": [0.29, 0.29, 0.31, null]}, "highest_power_factor_over_relaxation_time_1e10_W_per_m_K2_s": {"300 K": 2.1, "600 K": 5.7, "900 K": 9.9}, "doping_at_that_power_factor_per_cm3": {"300 K": 1e+19, "600 K": 4e+19, "900 K": 6e+19}, "seebeck_coefficient_at_that_power_factor_microvolt_per_K": {"300 K": -130, "600 K": -137, "900 K": -143}, "gap_of_these_bands_eV": 2.23}, "ground_state": {"method": "r²SCAN", "program": "dft", "energy_above_hull_meV_per_atom": 37, "magnetic_order": "none"}, "notes_on_the_results": {"notes": ["The bands are r²SCAN's, corrected by a fit to HSE06's own levels at 34 k-points. Near the edges the fit misses a point that is left out of it by about 5 meV, on average.", "The bands have a gap of 2.23 eV, against a gap of 1.65 eV in r²SCAN with spin–orbit coupling. HSE06 places f bands only roughly, so these results would be unreliable if the narrow f bands of La lay near a band edge, which this calculation doesn't tell.", "Within 0.3 eV of their bottom, the conduction bands have minima at Γ (one valley).", "A null Seebeck coefficient at one doping is where the Fermi level would lie over 0.5 eV beyond the gap, which wasn't calculated."]}, "run_times": {"this_property": ["r²SCAN+SOC single point with band energies, 6 runs (14 atoms, 3×3×3 k-mesh): from 10 s (bands at 4 k-points) to 79 s (bands at 76 k-points) on 16 vCPUs, summing to 2.7 min.", "Gaussian-process model of a hybrid's correction to the bands, 3 runs: 1 s each on 4 vCPUs (AMD EPYC), summing to 3 s.", "HSE06+SOC single point with band energies, 3 runs (14 atoms, 16 k-points, light settings): from 64 s (bands at 9 k-points) to 3.6 min (bands at 12 k-points) on 32 vCPUs, summing to 7.8 min.", "BoltzTraP2, band interpolation and Boltzmann transport (14 atoms, 10 bands, 146 irreducible k-points): 4 s on 4 vCPUs (AMD EPYC).", "BoltzTraP2, band interpolation and search for valleys (14 atoms, 10 bands, 146 irreducible k-points): 3 s on 4 vCPUs (AMD EPYC).", "Together these used 4.9 vCPU-hours."]}}